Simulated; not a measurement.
{"formula": "Na4Ca2GeAs4", "space_group": "Cc", "property": "relaxed structure and formation energy", "method": {"name": "r²SCAN+rVV10", "program": "dft"}, "notes": ["A learned potential took the relaxation's first steps, and DFT finished it. No distortion of lower symmetry was looked for, except any that an order of spins or orbitals brings, so the crystal may be unstable against one.", "The hull is built from a list of measured and predicted phases of these elements, in the same method. Most of those were relaxed by a learned potential and then loosely by DFT, which in a few left the potential's cell as it was.", "A label such as Na1 counts that element's sites, in the structure's order.", "Our list of phases has no other structure of this formula, so none was compared."], "caution": "Some of these results are doubtful; see the notes after them.", "values": {"formation_energy_eV_per_atom": -0.807, "energy_above_hull_meV_per_atom": 0, "cohesive_energy_eV_per_atom": 3.1, "band_gap_eV": 0.58, "gap_is_direct": true, "least_direct_gap_eV": 0.58, "density_g_per_cm3": 3.32, "volume_Å3_per_atom": 24.77, "magnetic_order": "none", "dimensions_of_bonding": 3, "is_polar": true, "nearest_neighbours_Å": {"Ge–As": 2.42, "Na–As": 2.84, "Ca–As": 2.98}, "neighbours": {"Na1 and Na2": "4 As at 2.84 to 3.10 Å [NaAs₄, with angles of 80 to 142°]", "Na3": "6 As at 2.97 to 3.52 Å, 1 Ge at 3.26 Å and 3 Na (2 at 3.26 and 1 at 3.44 Å) [NaAs₆ octahedron, uneven bonds, angles 71 to 101°]", "Na4": "4 As (2 at 2.93, 1 at 3.01 and 1 at 3.11 Å) [NaAs₄, with angles of 82 to 136°]", "Ca1": "6 As at 2.98 to 3.42 Å, 1 Ge at 3.18 Å and 2 Na at 3.38 and 3.41 Å [CaAs₆ octahedron, uneven bonds, angles 73 to 99°]", "Ca2": "6 As (5 at 3.01 to 3.15 and 1 at 3.62 Å), 2 Ge at 3.22 and 3.53 Å and 6 Na at 3.41 to 3.71 Å [CaAs₆ octahedron, uneven bonds, angles 71 to 101°]", "Ge": "4 As at 2.42 to 2.47 Å [GeAs₄ tetrahedron, angles 106 to 113°]", "As1": "1 Ge at 2.47 Å, 4 Na at 2.88 to 3.10 Å and 3 Ca (1 at 3.03 and 2 at 3.15 Å)", "As2": "1 Ge at 2.42 Å, 5 Na at 2.84 to 3.31 Å and 2 Ca at 3.01 and 3.13 Å", "As3": "1 Ge at 2.46 Å, 5 Na (4 at 2.97 to 3.11 and 1 at 3.52 Å) and 4 Ca at 2.99 to 3.62 Å", "As4": "1 Ge at 2.44 Å, 4 Na (3 at 2.91 to 3.00 and 1 at 3.41 Å) and 3 Ca (1 at 2.98, 1 at 3.01 and 1 at 3.23 Å)"}, "shortest_distances_of_other_pairs_Å": {"Ca–Ca": 3.64}, "lowest_mixture_of_other_formulas": [{"formula": "Na8GeAs4", "space_group": "Fd-3m", "share_of_atoms": 0.506, "formation_energy_eV_per_atom": -0.536, "structure_is_by_analogy": true}, {"formula": "Ca3Ge2As4", "space_group": "P2_1/c", "share_of_atoms": 0.234, "formation_energy_eV_per_atom": -0.94, "structure_is_from": "the Materials Project"}, {"formula": "NaCaAs", "space_group": "Pnma", "share_of_atoms": 0.156, "formation_energy_eV_per_atom": -1.048, "structure_is_from": "our own calculations"}, {"formula": "CaAs", "space_group": "P-62m", "share_of_atoms": 0.104, "formation_energy_eV_per_atom": -1.292, "structure_is_from": "the Materials Project"}], "energy_above_that_mixture_meV_per_atom": -18}, "structure": {"cell": {"a": 9.419, "b": 16.247, "c": 7.127, "beta": 92.23}, "sites": [["Na", "4a", 0, 0.0733, 0], ["Na", "4a", 0.075, 0.4234, 0.5514], ["Na", "4a", 0.0764, 0.2348, 0.7095], ["Na", "4a", 0.2922, 0.3531, 0.0259], ["Ca", "4a", 0.2834, 0.0227, 0.7071], ["Ca", "4a", 0.5008, 0.2384, 0.7123], ["Ge", "4a", 0.292, 0.1663, 0.3249], ["As", "4a", 0.0751, 0.0941, 0.4163], ["As", "4a", 0.2833, 0.3071, 0.4339], ["As", "4a", 0.2896, 0.1628, 0.9799], ["As", "4a", 0.4987, 0.0918, 0.4547]], "relaxed_in": "r²SCAN+rVV10", "before_relaxation": {"source": "a guess, made by putting other elements into another crystal's structure, and relaxing or resizing it with learned potentials", "space_group": "Cc", "cell": {"a": 9.475, "b": 16.333, "c": 7.155, "beta": 92.28}, "sites": [["Na", "4a", 0, 0.0744, 0], ["Na", "4a", 0.0703, 0.4227, 0.5489], ["Na", "4a", 0.0752, 0.2345, 0.7098], ["Na", "4a", 0.2892, 0.3523, 0.0269], ["Ca", "4a", 0.2806, 0.023, 0.7072], ["Ca", "4a", 0.4959, 0.2382, 0.7138], ["Ge", "4a", 0.2893, 0.1668, 0.3232], ["As", "4a", 0.0728, 0.0942, 0.4137], ["As", "4a", 0.2798, 0.3072, 0.432], ["As", "4a", 0.2875, 0.1622, 0.9789], ["As", "4a", 0.4945, 0.092, 0.452]]}}, "notes_on_the_results": {"notes": ["With a gap as narrow as this crystal's, r²SCAN+rVV10 can put the wrong valley lowest, as it does in Ge.", "Through its 4 to 6 As, each Na shares faces with 0 to 2 Na, 1 to 2 Ca and 0 to 1 Ge, edges with 0 to 2 Na, 1 to 4 Ca and 1 Ge, and corners with 9 to 12 Na (Na–As–Na 86 to 150°), 4 to 7 Ca and 1 to 2 Ge. Through its 6 As, Ca1 shares faces with 2 Na, 2 Ca and 1 Ge, edges with 4 Na, 2 Ca and 1 Ge, and corners with 12 Na, 4 Ca (Ca–As–Ca 130 to 141°) and 1 Ge. Through its 6 As, Ca2 shares faces with 4 Na and 1 Ge, edges with 4 Na, 2 Ca and 1 Ge, and corners with 8 Na, 8 Ca (Ca–As–Ca 129 to 142°) and 1 Ge. Through its 4 As, Ge shares faces with 1 Na and 2 Ca, edges with 4 Na and 2 Ca, and corners with 7 Na and 2 Ca.", "The formation energy is relative to bcc Na, fcc Ca, diamond Ge and grey As.", "The relaxed crystal is itself among the listed phases, one built by analogy with a form of Na₄Ca₂SiAs₄.", "No moments survive from a start with parallel spins.", "The band gap is direct, at Γ.", "At its size, the gap in r²SCAN+rVV10 is typically 20 to 40% too narrow, by our tests, and can be under half the real one."], "on_the_method": {"known_error": "On compounds with a large volume per atom in our tests, it missed measured formation enthalpies by 0.06 eV per atom and volumes by 1.7% on average. Its competing phases and elements may have used any of our builds. Put on one zero, their energies agreed within 0.13 meV per atom in nine of ten, but about one magnetic run in fifty ended in another state."}}, "run_times": {"relaxation_and_ground_state": ["The learned potential PET-MAD, first guess at the structure, which DFT may not use (22 atoms): 17 s on 4 vCPUs (Intel Xeon).", "r²SCAN+rVV10 single point, 2 runs (22 atoms): 10 s (24 k-points, spin-polarised) and 13 s (80 k-points) on 16 vCPUs (AMD EPYC).", "r²SCAN+rVV10 relaxation (22 atoms, 36 k-points, 5 steps): 50 s on 16 vCPUs (Intel Xeon).", "r²SCAN+rVV10 single point with band energies, 2 runs (22 atoms, 48 k-points): 24 s (bands at 5 k-points) and 65 s (bands at 92 k-points) on 16 vCPUs (Intel Xeon).", "Together these used 44 vCPU-minutes."]}}